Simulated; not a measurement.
{"formula": "NaCaAs", "space_group": "Pnma", "property": "relaxed structure and formation energy", "method": {"name": "r²SCAN", "program": "dft", "known_error": "On compounds other than oxides and halides in our tests, it missed measured formation enthalpies by 0.06 eV per atom and volumes by 1.6% on average. Its competing phases and elements may have used any of our builds. Put on one zero, their energies agreed within 0.13 meV per atom in nine of ten, but about one magnetic run in fifty ended in another state."}, "notes": ["A learned potential took the relaxation's first steps, and DFT finished it. No distortion of lower symmetry was looked for, except any that an order of spins or orbitals brings, so the crystal may be unstable against one.", "The hull is built from a list of measured and predicted phases of these elements, in the same method. Most of those were relaxed by a learned potential and then loosely by DFT, which in a few left the potential's cell as it was.", "The formation energy is relative to bcc Na, fcc Ca and black As (not its usual form).", "The gap in r²SCAN is typically 20 to 30% too narrow, by our tests."], "values": {"formation_energy_eV_per_atom": -1.035, "energy_above_hull_meV_per_atom": 23, "cohesive_energy_eV_per_atom": 3.05, "band_gap_eV": 1.73, "gap_is_direct": true, "least_direct_gap_eV": 1.73, "density_g_per_cm3": 3.13, "volume_Å3_per_atom": 24.4, "magnetic_order": "none", "dimensions_of_bonding": 3, "is_polar": false, "nearest_neighbours_Å": {"Na–As": 2.91, "Ca–As": 3.06}, "neighbours": {"Na": "4 As (3 at 2.91 and 1 at 3.02 Å) [NaAs₄ tetrahedron, angles 94 to 117°]", "Ca": "5 As (3 at 3.06 and 2 at 3.27 Å) [CaAs₅ square pyramid]", "As": "4 Na (3 at 2.91 and 1 at 3.02 Å) and 5 Ca (3 at 3.06 and 2 at 3.27 Å)"}, "shortest_distances_of_other_pairs_Å": {"Na–Na": 3.16, "Na–Ca": 3.44, "Ca–Ca": 3.86}, "lowest_mixture_of_other_formulas": [{"formula": "Ca3As2", "space_group": "Pnma", "share_of_atoms": 0.556, "formation_energy_eV_per_atom": -1.376, "structure_is_from": "our own calculations"}, {"formula": "Na3As", "space_group": "P6_3/mmc", "share_of_atoms": 0.444, "formation_energy_eV_per_atom": -0.551, "structure_is_from": "the Materials Project"}], "energy_above_that_mixture_meV_per_atom": -26}, "structure": {"cell": {"a": 7.476, "b": 4.403, "c": 8.894}, "sites": [["Na", "4c", 0.1346, 0.25, 0.0587], ["Ca", "4c", 0.041, 0.25, 0.675], ["As", "4c", 0.2381, 0.25, 0.3738]], "relaxed_in": "r²SCAN", "before_relaxation": {"source": "a calculated one from the Alexandria database", "space_group": "Pnma", "cell": {"a": 7.529, "b": 4.425, "c": 8.991}, "sites": [["Na", "4c", 0.1343, 0.25, 0.0574], ["Ca", "4c", 0.0422, 0.25, 0.6741], ["As", "4c", 0.2363, 0.25, 0.3719]]}}, "notes_on_the_results": {"notes": ["Through its 4 As, Na shares edges with 2 Na and 6 Ca, and corners with 8 Na (Na–As–Na 98 to 129°) and 8 Ca. Through its 5 As, Ca shares edges with 6 Na and 6 Ca, and corners with 8 Na and 8 Ca (Ca–As–Ca 136 to 139°).", "The crystal lies 23 meV per atom above another structure of this formula, one from our own calculations in space group Pnma too but with its atoms arranged differently. That structure has a formation energy of −1.058 eV per atom and 27.9 Å³ per atom, and is listed with 12 atoms in its primitive cell. On its own mesh of k-points, that structure's gap is 2.0 eV in r²SCAN.", "The relaxed crystal is itself among the listed phases, one built by analogy with a form of LiCaAs.", "No moments survive from a start with parallel spins.", "The band gap is direct, at Γ."]}, "run_times": {"relaxation_and_ground_state": ["The learned potential PET-MAD, first guess at the structure, which DFT may not use (12 atoms): 17 s on 4 vCPUs (AMD EPYC).", "r²SCAN single point, 2 runs (12 atoms): 20 s (45 k-points, spin-polarised) and 23 s (144 k-points) on 4 vCPUs (Intel Xeon).", "r²SCAN relaxation (12 atoms, 45 k-points, 4 steps): 25 s on 4 vCPUs (Intel Xeon).", "r²SCAN single point with band energies (12 atoms, 45 k-points, bands at 67 k-points): 7 s on 16 vCPUs (Intel Xeon).", "r²SCAN single point with band energies (12 atoms, 45 k-points, bands at 4 k-points): 17 s on 4 vCPUs (Intel Xeon).", "Together these used 8.7 vCPU-minutes."]}}